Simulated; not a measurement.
{"formula": "RbSmMgS3", "space_group": "P2_1/m", "property": "core-level shift in X-ray photoemission", "of": {"line": "Rb 3d", "reference": "rubidium, in space group 229"}, "method": {"name": "r²SCAN without spin–orbit coupling, with a core electron taken out of one atom in a supercell of 48 atoms, and the valence electrons relaxed (ΔSCF). Our own script subtracts the reference crystal's result", "program": "VASP 6.6.1, with our DFT code and pydefect 0.10.1 for a charged supercell's images", "known_error": "In our tests on 31 lines of mostly covalent crystals with a gap and no oxygen or halogen, it missed the measured shifts by 0.3 eV on average, usually too high, and by about 0.9 in diamond, AlN and ZnS, while in ionic oxides most shifts were about 1 eV too high."}, "notes": ["The hole leaves the supercell charged. The screening part includes a correction of +0.48 eV for its periodic images, with the electrons' permittivity of 3.3 to 4.3 that our DFT code gives in r²SCAN.", "Counted from the valence band's top, as the known error's measurements of such crystals are too, a shift tells as much of that top as of the atom's charge. Counted from the Fermi level, as most spectra are, the line would lie higher by up to that top's real distance from the conduction band. The top is r²SCAN's, whose error differs between kinds of state, so a small shift between two crystals with unlike tops may be the functional's.", "The 4f electrons of Sm are held in the core, so the line is counted from a valence band's top that leaves out their levels, though those may be the real crystal's highest filled ones.", "A positive shift is a higher binding energy than the reference's. The initial-state part is from the level's depth in the ground state, and the screening part is positive where the hole is screened less well than in the reference. Satellites, vibrations and surfaces are left out.", "The level's depth is from the crystal's own cell, and the screening part from two runs of the supercell with the same settings, with the hole and without. There the hole's atom is a species of its own, and the others may have softer PAW files.", "The reference was calculated at its measured structure.", "The remaining notes are on the crystal's structure and ground state.", "Sm is calculated as trivalent, with its 4f electrons held in the core, so their moment and levels are left out. Its PAW file is pslibrary's, regenerated with an added f projector that was set by agreement with VASP.", "Sm's empty 4f level may really lie below the conduction band, and narrow the gap.", "The gap in r²SCAN+rVV10 is usually too narrow, unless a real 4f level lies inside it."], "values": {"binding_energy_from_the_valence_band_top_eV": 109.38, "binding_energy_shift_eV": -2.62, "initial_state_part_eV": -3.74, "screening_part_eV": 1.13, "counted_from": "the valence band's top", "reference_counted_from": "the Fermi level"}, "structure": {"cell": {"a": 8.949, "b": 4.155, "c": 9.65, "beta": 106.38}, "sites": [["Rb", "2e", 0.2047, 0.25, 0.2303], ["Sm", "2e", 0.6672, 0.25, 0.1358], ["Mg", "2e", 0.0854, 0.25, 0.6092], ["S", "2e", 0.1194, 0.25, 0.8626], ["S", "2e", 0.5349, 0.25, 0.844], ["S", "2e", 0.8102, 0.25, 0.46]], "relaxed_in": "r²SCAN+rVV10", "starting_structure": "a calculated one from the Alexandria database"}, "ground_state": {"method": "r²SCAN+rVV10", "program": "our DFT code", "energy_above_hull_meV_per_atom": 87, "magnetic_order_without_4f_moments": "none"}, "run_times": {"this_property": ["Our DFT code, r²SCAN DFPT permittivity and Born charges with their ground state (12 atoms, 30 k-points, 256-point k-mesh for the field's response in a reduced basis, 480-point k-mesh for the sum of the electric susceptibility): 2.8 min on 16 vCPUs (Intel Xeon).", "pydefect, image-charge correction: 1 s on 4 vCPUs (Intel Xeon).", "Its runs, timed or not, include those on its reference."]}}